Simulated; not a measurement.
{"material": "amorphous Si₆₈Ge₃₂ oxide", "family": "silicate glasses and oxynitrides", "design": {"base": "Si", "second": "Ge", "second_percent": 32, "third": null, "third_percent": 0, "fourth": null, "fourth_percent": 0, "nitrogen": 0}, "nominal_atomic_percent": {"Ge": 10.67, "O": 66.67, "Si": 22.67}, "method": "One cell of this glass, which learned potentials quenched from the melt and DFT then relaxed. One cell's values scatter about the glass's. Springs kept the hot anions from pairing. So fast a quench leaves more disorder than a real glass has, and the composition may really crystallise or unmix. VASP then calculated the cells in r²SCAN+rVV10 at one k-point, without spin. A cell counts as relaxed if no force is over 0.15 eV/Å. A learned potential proposes how the ions follow a strain or a field, and directions in which it slides are pinned. That can leave one cell's modulus a fifth too high. The moduli are Voigt's averages, an upper bound. Neighbours are counted within 1.32 times the cation's usual distance to its three nearest anions, and their means are over the cations. The mean bond length averages each kind of bond's median. The formation energy is from the elements' crystals and molecules, whose runs had their own cutoff and k-meshes, with no correction. The electrons' responses are plain r²SCAN's. The spectrum is of independent electrons on a finer mesh, with the empty bands raised by HSE06's shift. Tauc's line is fitted where α is 30,000 to 200,000 per cm, and no gap is given where it ends well below the cells' lowest transitions. The index is at 633 nm, from ε∞ in a finite field, with that spectrum's dispersion.", "check_against_measurements": {"summary": "Against measurements on dense films and bulk glasses of oxides and oxynitrides, this method's mean error, and its root-mean-square error in a change, were: density 1% low and 5% (45 cases); Young's modulus 18% low and 21% (29 cases); index 1% high and 3% (34 cases); dielectric constant κ 3% low and 37% (76 cases); Tauc gap 13% low and 23% (31 cases, and 1 with no value). Over amorphous materials of all sorts, they were 1% high and 2% for 50 bond lengths, and 1% high and 13% for 53 coordination numbers. No formation energy or thermal conductivity was compared.", "properties": {"density": {"bar": "met", "least_change_taken_as_resolved": "12%"}, "Young's modulus": {"bar": "missed, with an error in a change of 21% (23% among films), against a bar of 11% and 64% for predicting no change", "least_change_taken_as_resolved": "26%"}, "refractive index": {"bar": "missed, with an error in a change of 4.1% among films, against a bar of 3.5% and 19% for predicting no change", "least_change_taken_as_resolved": "7%"}, "dielectric constant κ": {"bar": "missed, with an error in a change of 37% (45% among films), against a bar of 15% and 90% for predicting no change", "least_change_taken_as_resolved": "57%"}, "Tauc gap": {"bar": "missed, with an error in a change of 23%, against a bar of 9% and 39% for predicting no change", "least_change_taken_as_resolved": "26%"}, "mean bond length": {"bar": "missed, with an error in a change of 2.7% among films, against a bar of 2% and 22% for predicting no change", "least_change_taken_as_resolved": "4%"}, "mean coordination number": {"bar": "missed, with an error in a change of 13% (15% among films), against a bar of 10% and 69% for predicting no change", "least_change_taken_as_resolved": "17%"}}}, "atoms_in_the_cell": {"Ge": 11, "O": 68, "Si": 23}, "density_g_per_cm3": 2.685, "youngs_modulus_gpa": 63.449, "mean_coordination": 4.059, "mean_bond_length_angstrom": 1.661, "formation_energy_ev_per_atom": -2.582, "static_dielectric_constant": 4.341, "refractive_index": 1.511, "tauc_gap_ev": 6.039, "bulk_modulus_gpa": 36.698, "shear_modulus_gpa": 26.179, "electronic_dielectric_constant": 2.255, "hse06_gap_between_levels_at_gamma_ev": 5.982, "failures": [], "structure_from_the_learned_potential": {"cubic_cell_side_angstrom": 11.625, "positions_angstrom": {"Ge": [[4.081, 9.024, 6.033], [2.517, 3.538, 8.377], [10.931, 3.483, 3.405], [1.738, 7.72, 5.36], [8.777, 3.386, 5.583], [2.408, 11.067, 10.886], [6.106, 6.811, 6.675], [3.475, 5.37, 6.518], [8.819, 8.038, 3.9], [7.616, 2.711, 8.43], [9.257, 5.176, 1.155]], "O": [[0.222, 10.869, 2.611], [7.676, 8.978, 4.807], [1.349, 6.706, 4.013], [5.112, 9.558, 0.999], [2.302, 5.186, 7.825], [6.028, 4.979, 2.851], [0.851, 10.783, 0.022], [7.628, 6.71, 7.47], [10.006, 7.566, 5.075], [1.418, 11.366, 7.015], [9.401, 10.702, 9.709], [1.973, 1.087, 2.875], [0.676, 3.235, 10.782], [10.195, 6.606, 1.351], [0.865, 4.238, 3.261], [6.797, 1.68, 3.235], [3.215, 9.52, 10.864], [3.147, 3.349, 9.993], [7.89, 3.79, 9.77], [5.468, 8.376, 6.964], [10.433, 3.598, 5.094], [8.021, 8.47, 9.524], [0.508, 7.542, 6.569], [10.845, 1.293, 9.698], [7.505, 10.064, 11.612], [7.56, 5.381, 0.771], [9.839, 8.121, 7.696], [9.246, 6.13, 9.389], [11.09, 1.838, 2.854], [2.49, 9.253, 5.104], [2.489, 2.909, 0.996], [10.46, 3.805, 8.968], [7.685, 4.41, 4.741], [0.163, 0.493, 4.939], [5.011, 9.488, 4.576], [3.083, 5.452, 2.488], [5.61, 2.071, 5.603], [3.184, 0.507, 0.41], [9.737, 8.778, 11.48], [11.064, 9.808, 5.954], [9.592, 4.121, 2.492], [3.709, 3.214, 7.104], [2.307, 5.257, 11.603], [5.106, 5.442, 7.163], [6.123, 6.545, 4.948], [8.103, 6.572, 3.267], [3.512, 9.856, 7.495], [9.881, 4.452, 11.344], [8.277, 1.737, 5.355], [1.054, 2.608, 8.253], [4.391, 1.745, 2.351], [3.267, 7.136, 6.11], [8.381, 3.73, 7.228], [3.569, 7.428, 0.813], [4.884, 5.2, 0.542], [2.527, 9.66, 1.764], [6.216, 0.424, 0.959], [6.859, 10.198, 2.691], [3.968, 0.717, 7.223], [2.521, 0.072, 9.294], [6.322, 3.044, 1.042], [2.874, 4.72, 4.998], [8.378, 1.172, 8.639], [5.937, 2.305, 8.21], [6.689, 11.374, 5.064], [0.198, 8.579, 1.384], [9.454, 8.859, 2.512], [10.469, 0.194, 7.383]], "Si": [[0.469, 0.661, 3.353], [4.86, 2.037, 7.031], [8.662, 7.364, 8.524], [2.845, 11.289, 7.747], [10.265, 8.202, 1.258], [3.629, 9.019, 0.734], [5.933, 1.719, 1.878], [2.958, 1.516, 1.661], [3.456, 5.846, 0.969], [11.555, 2.718, 9.44], [11.595, 11.294, 6.328], [2.15, 3.683, 11.259], [10.703, 8.282, 6.352], [2.043, 5.26, 3.699], [6.206, 4.642, 1.276], [0.956, 9.99, 1.465], [6.817, 1.319, 4.798], [8.643, 9.548, 10.576], [9.326, 4.584, 9.838], [9.78, 0.396, 8.848], [6.516, 9.985, 4.267], [6.438, 10.455, 1.143], [6.99, 5.613, 3.97]]}}, "structure_relaxed_by_dft": {"cubic_cell_side_angstrom": 11.613, "positions_angstrom": {"Ge": [[4.076, 9.008, 6.041], [2.511, 3.541, 8.364], [10.914, 3.487, 3.401], [1.737, 7.726, 5.339], [8.766, 3.393, 5.585], [2.403, 11.071, 10.882], [6.11, 6.808, 6.664], [3.477, 5.368, 6.507], [8.813, 8.018, 3.891], [7.598, 2.717, 8.427], [9.237, 5.171, 1.158]], "O": [[0.217, 10.856, 2.62], [7.681, 8.962, 4.812], [1.354, 6.719, 3.981], [5.109, 9.546, 0.995], [2.299, 5.193, 7.818], [6.016, 4.973, 2.837], [0.845, 10.786, 0.036], [7.635, 6.692, 7.456], [10.003, 7.541, 5.062], [1.407, 11.352, 7.015], [9.379, 10.686, 9.695], [1.964, 1.094, 2.879], [0.682, 3.214, 10.769], [10.193, 6.592, 1.347], [0.856, 4.245, 3.243], [6.813, 1.69, 3.232], [3.205, 9.52, 10.854], [3.15, 3.343, 9.979], [7.877, 3.79, 9.773], [5.472, 8.371, 6.974], [10.422, 3.619, 5.094], [8.014, 8.448, 9.517], [0.515, 7.517, 6.556], [10.833, 1.277, 9.689], [7.501, 10.041, 11.603], [7.543, 5.386, 0.758], [9.841, 8.1, 7.69], [9.244, 6.118, 9.392], [11.067, 1.839, 2.854], [2.483, 9.265, 5.099], [2.5, 2.92, 1.003], [10.447, 3.788, 8.964], [7.646, 4.398, 4.75], [0.155, 0.498, 4.94], [5.01, 9.464, 4.579], [3.085, 5.438, 2.474], [5.61, 2.069, 5.592], [3.182, 0.522, 0.418], [9.741, 8.771, 11.464], [11.055, 9.786, 5.941], [9.559, 4.113, 2.5], [3.702, 3.222, 7.083], [2.291, 5.258, 11.579], [5.115, 5.427, 7.14], [6.113, 6.554, 4.931], [8.101, 6.549, 3.256], [3.505, 9.849, 7.499], [9.873, 4.432, 11.345], [8.281, 1.735, 5.362], [1.053, 2.596, 8.234], [4.396, 1.74, 2.369], [3.266, 7.14, 6.097], [8.375, 3.738, 7.231], [3.561, 7.426, 0.816], [4.87, 5.194, 0.52], [2.529, 9.667, 1.768], [6.213, 0.416, 0.975], [6.859, 10.159, 2.69], [3.953, 0.727, 7.218], [2.508, 0.088, 9.29], [6.309, 3.041, 1.034], [2.86, 4.725, 4.986], [8.364, 1.177, 8.626], [5.92, 2.311, 8.2], [6.686, 11.359, 5.052], [0.212, 8.564, 1.386], [9.448, 8.846, 2.505], [10.448, 0.183, 7.374]], "Si": [[0.462, 0.664, 3.356], [4.85, 2.04, 7.014], [8.662, 7.347, 8.516], [2.836, 11.284, 7.744], [10.266, 8.189, 1.253], [3.624, 9.015, 0.734], [5.936, 1.72, 1.883], [2.961, 1.526, 1.676], [3.444, 5.843, 0.955], [11.545, 2.7, 9.428], [11.577, 11.276, 6.321], [2.152, 3.677, 11.246], [10.699, 8.259, 6.342], [2.038, 5.264, 3.68], [6.19, 4.64, 1.26], [0.954, 9.984, 1.473], [6.822, 1.317, 4.794], [8.636, 9.529, 10.564], [9.32, 4.572, 9.837], [9.76, 0.392, 8.836], [6.514, 9.962, 4.267], [6.438, 10.436, 1.146], [6.972, 5.604, 3.961]]}}, "run_times": ["melt and quench on the learned potential PET-MAD-S 1.6 (with VASP's single points, to correct its pressure), 5 runs (102 atoms): 5,595 to 11,861 s each on 4 vCPUs (AMD EPYC).", "r²SCAN+rVV10 relaxation in VASP, 6 runs (99 to 102 atoms): 552 to 1,720 s each on 16 vCPUs (AMD EPYC, Intel Xeon).", "r²SCAN response to a field in VASP, 4 runs (99 to 102 atoms): 1,088 to 2,840 s each on 16 vCPUs (AMD EPYC, Intel Xeon).", "r²SCAN response to a field in VASP (again, by damped steps, as the Born charges had missed their sum rule), 3 runs (99 to 102 atoms): 1,404 to 6,089 s each on 16 vCPUs (AMD EPYC, Intel Xeon).", "r²SCAN+rVV10 force constants in VASP, 4 runs (99 to 102 atoms): 1,093 to 2,295 s each on 16 vCPUs (AMD EPYC, Intel Xeon).", "r²SCAN+rVV10 elastic constants in VASP, 6 runs (99 to 102 atoms): 1,538 to 4,290 s each on 16 vCPUs (AMD EPYC, Intel Xeon).", "HSE06 levels in VASP, 4 runs (99 to 102 atoms): 251 to 261 s each on 16 vCPUs (AMD EPYC).", "r²SCAN optical spectrum in VASP, 4 runs (99 to 102 atoms): 524 to 678 s each on 16 vCPUs (AMD EPYC, Intel Xeon).", "melt and quench on the learned potential PET-MAD-S 1.6 (99 atoms): 3,506 s on 4 vCPUs (Intel Xeon)."]}